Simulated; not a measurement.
{"formula": "Fe2Rh3Pt4", "space_group": "C2/m", "property": "orbital make-up of the electronic states", "method": {"name": "r²SCAN, with Löwdin's projections of the states", "program": "our DFT code", "known_error": "In our tests on 61 crystals, our DFT code and VASP agreed within 0.05 eV on a centre and 1 point on a share nine times in ten, but another choice of orbitals often changes a share by 10 to 60% of itself, and typically moves a centre by 0.1 eV, or by 0.3 for an early metal's d and 0.7 for a metal's p."}, "notes": ["Our DFT code projects the states on free atoms' orbitals, made orthogonal by Löwdin's method, and our own script averages over energy, so counts and shares are approximate.", "A shell's centre is the mean energy of the middle 80% of its filled states, over all its element's atoms, and its marks are the means around their 10% and 90% points. Its count includes its share of the bonds, so a formally empty shell has one too.", "Energies are from the Fermi level, and states are counted down to −12 eV. A shell may have gaps between its marks, so its centre is a mean and needn't be a level. Weight in a distant band can pull a mark far out, and the centre too.", "Densities of states are of both spins, and are converged to about 5%, except beside narrow peaks and in dips. Those at the Fermi level are averaged over about 0.1 eV, so beside a steep edge they take in its tail.", "The rest of the states lies in shells that aren't named, such as most elements' outer s, or in no orbital, as between the atoms. Most metals' empty p shells aren't projected on, so their neighbours' counts and shares take in part of that weight.", "These states are calculated without spin–orbit coupling, which would split Pt 5d.", "The remaining notes are on the crystal's structure and ground state.", "r²SCAN puts the magnetic metals Cr, Fe and Co too low in energy beside many of their compounds, so one that has been made can seem unstable, most of all where that element is among its competing phases.", "The magnetic orders were compared without spin–orbit coupling, which is strong on Rh, and can change which is lowest.", "r²SCAN can give a metal moments that are too large, or that the real one lacks, and can choose the wrong order."], "values": {"filled_shells": {"Fe 3d": {"electrons_per_atom": 6.4, "centre_eV": -3.84, "lower_mark_eV": -5.8, "upper_mark_eV": -1.2}, "Rh 4d": {"electrons_per_atom": 8.3, "centre_eV": -2.81, "lower_mark_eV": -5.7, "upper_mark_eV": -0.6}, "Pt 5d": {"electrons_per_atom": 8.9, "centre_eV": -3.82, "lower_mark_eV": -6.1, "upper_mark_eV": -1.1}}, "states_at_the_fermi_level_per_eV_per_atom": 0.89, "mean_states_per_eV_per_atom_in_ranges_from_the_fermi_level": {"−1.5 to 0 eV": 1.1, "−0.3 to 0 eV": 0.81, "0 to 0.3 eV": 0.97, "0 to 1.5 eV": 1.0}, "shares_at_the_fermi_level_percent": {"Rh 4d": 49, "Pt 5d": 31, "Fe 3d": 12, "the rest": 7}, "states_at_the_fermi_level_per_eV_per_atom_of_its_element": {"Fe 3d": 0.5, "Rh 4d": 1.32, "Pt 5d": 0.63}}, "structure": {"cell": {"a": 8.606, "b": 3.86, "c": 8.144, "beta": 108.69}, "sites": [["Fe", "4i", 0.3328, 0, 0.7754], ["Rh", "2a", 0, 0, 0], ["Rh", "4i", 0.3324, 0, 0.4494], ["Pt", "4i", 0.0003, 0, 0.6701], ["Pt", "4i", 0.3336, 0, 0.1092]], "relaxed_in": "r²SCAN", "starting_structure": "a calculated one from the Alexandria database"}, "ground_state": {"method": "r²SCAN", "program": "our DFT code", "energy_above_hull_meV_per_atom": 49, "magnetic_order": "antiferromagnetic"}, "notes_on_the_results": {"notes": ["Within 1.5 eV of the Fermi level the density of states, per eV and atom and averaged over about 0.1 eV, is highest (1.53) at −1.35 eV. Within 1.5 eV of the Fermi level it is lowest (0.61) at the upper end of that range."]}, "run_times": {"this_property": ["Our DFT code, r²SCAN single point with density of states (18 atoms, 10×10×10 k-mesh, 19×19×19 k-mesh for the density of states, spin-polarised): 11 min on 16 vCPUs (AMD EPYC)."]}}